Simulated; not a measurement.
{"step": "the O vacancy + H₂ → 2 H on its cations", "site": "a vacancy of O", "place": "0.6 Å into the amorphous Al₂O₃ from interface 1, amorphous Al₂O₃ under amorphous SiO₂", "stack": "amorphous Al₂O₃ on amorphous SiO₂", "series": ["the reactions of one O vacancy (at O128, a vacancy of O) in a stack of amorphous Al₂O₃ on amorphous SiO₂, by the reagent", "the step the O vacancy + H₂ → 2 H on its cations, at the O vacancy of amorphous SiO₂ in a stack of amorphous Al₂O₃ on amorphous SiO₂, by its depth at interface 1, amorphous Al₂O₃ under amorphous SiO₂"], "model": "The clean cell has 235 atoms and is 11.0 × 11.0 Å in the plane. It repeats 11 Å of amorphous Al₂O₃ and 13 Å of amorphous SiO₂, with no vacuum. The periodic stack has 11 Å of amorphous Al₂O₃ and 13 Å of amorphous SiO₂, with two abrupt interfaces and no hydrogen. Both glasses were melted and quenched together, with walls to keep their cations from mixing, on the learned potential NEP89, and then annealed on the learned potential PET-MAD, while a restraint kept the layers from polarising along the normal. This one was chosen from 8 that r²SCAN relaxed, by their energies, gaps, built-in fields and odd coordinations. r²SCAN aged it by keeping whichever of 140 local disturbances lowered it, and relaxed its atoms and its period at a fixed area. It is one model of many possible local structures.", "method": "Plane-wave PAW DFT in our DFT code, with waves that fade out about a cutoff of 510 eV and end at 561, the one k-point (¼, ¼, ¼) and 0.01 eV of Gaussian smearing. A model of springs sketched routes for this step, with its possible partners and the sides from which they meet. PET-MAD and another learned potential followed those, and proposed 2 routes. The meta-GGA r²SCAN took a single point at each one's top, and relaxed the ends of each, with all atoms free in a fixed lattice. It ran a climbing-image nudged elastic band of five inner images on 1 of them. The screened hybrid HSE06 then relaxed that route's ends and band again. The values in the double range-separated hybrid HISS are single points on HSE06's structures. The values in r²SCAN+rVV10 and the GGA RPBE are single points on r²SCAN's structures. The periodic images of each stage's fitted dipole are removed by this study's own model of layered dielectrics. Every functional's start, top and end were solved with a search for lower electronic states. This is one step at one site of one model, and another mechanism can be lower. The energies have no vibrations, tunnelling or temperature.", "known_errors": "Against 10 measured activation energies of H₂'s reaction with dangling bonds and of the H's loss, with zero-point terms, HSE06 was 0.35 eV off on average (16% of their size). That missed our marks, but beat predicting no change between like cases. The others' mean misses were: HISS 0.36 eV (17%), r²SCAN 0.39 eV (18%). At the Si and Ge of a channel, its barriers counted from H₂ in the gas were on average 0.33 eV too low (21%), and its energies to free an H atom 0.48 eV too high (18%). Some of the measured barriers count from H₂ dissolved in the oxide, which could move that first error by 0.1 eV (6%) either way. Those are all in Si, SiGe, SiC or SiO₂, and no other material's, passivant's or step's energy was checked. In 162 cases drawn at random, a wider search from another seed found a top over 0.1 eV lower in r²SCAN for 11, by up to 1.05 eV (65% of its barrier). In 124 cases, VASP's r²SCAN barrier on the same structures differed by 0.01 eV on average (0.9%). A site alone was relaxed once from the clean stack's structure, with no search for lower forms. ", "conventions": "The reaction energy is the end's less the start's. Each is this route's own local minimum, with the reactants or the products side by side, and their lowest form can lie well under it. Atoms keep their numbers in the clean stack, but for added ones and the site's own H, which follow those, and z runs across the layers. Each near atom is given in one periodic image, so a bond may cross the cell's edge. An IAO charge is an atom's charge in our DFT code's intrinsic atomic orbitals.", "bonds_in_HSE06": {"broken": ["Al38–Si132", "H236–H237"], "formed": ["Al13–H237", "Al36–O96", "Al38–H237", "Si132–H236"]}, "barrier_eV": {"HSE06": 0.71, "HISS": 0.85, "r²SCAN": 0.66, "r²SCAN+rVV10": 0.67, "RPBE": 0.58}, "reverse_barrier_eV": {"HSE06": 1.85, "HISS": 2.04, "r²SCAN": 1.82, "r²SCAN+rVV10": 1.81, "RPBE": 1.68}, "reaction_energy_eV": {"HSE06": -1.14, "HISS": -1.2, "r²SCAN": -1.16, "r²SCAN+rVV10": -1.14, "RPBE": -1.1}, "eV over the neutral site alone and H₂ in the gas": {"start": {"HSE06": 0.76, "HISS": 0.7, "r²SCAN": 0.7, "r²SCAN+rVV10": 0.59, "RPBE": 1.13}, "top": {"HSE06": 1.47, "HISS": 1.55, "r²SCAN": 1.36, "r²SCAN+rVV10": 1.26, "RPBE": 1.71}, "end": {"HSE06": -0.38, "HISS": -0.49, "r²SCAN": -0.46, "r²SCAN+rVV10": -0.55, "RPBE": 0.03}}, "agreement_of_the_functionals": {"spread_of_the_barrier": "0.27 eV, or 38% of HSE06's barrier", "all_give_the_reaction_energy_one_sign": true}, "paths": {"HSE06": {"distance_along_it_angstrom": [0.0, 0.76, 1.47, 2.2, 2.86, 3.45, 3.95], "uncorrected_energy_eV": [0.0, 0.09, 0.28, 0.71, -0.52, -1.04, -1.14], "lengths_angstrom": {"Al13–H237": [3.03, 2.55, 2.28, 2.1, 1.8, 1.73, 1.73], "Al36–O96": [3.04, 3.05, 2.97, 2.75, 2.53, 2.16, 2.0], "Al38–Si132": [2.38, 2.37, 2.4, 2.54, 2.75, 2.94, 3.04], "Al38–H237": [2.79, 2.43, 2.15, 1.84, 1.69, 1.62, 1.61], "Si132–H236": [2.53, 2.51, 2.39, 1.98, 1.54, 1.48, 1.48], "H236–H237": [0.74, 0.75, 0.76, 0.96, 1.61, 1.81, 1.87]}}, "r²SCAN": {"distance_along_it_angstrom": [0.0, 0.48, 1.06, 1.66, 2.18, 3.09, 3.89], "uncorrected_energy_eV": [0.0, 0.04, 0.16, 0.38, 0.66, -0.86, -1.16], "lengths_angstrom": {"Al13–H237": [3.04, 2.75, 2.43, 2.24, 2.09, 1.75, 1.73], "Al36–O96": [3.03, 3.04, 3.03, 2.93, 2.76, 2.37, 2.0], "Al38–Si132": [2.39, 2.38, 2.39, 2.43, 2.54, 2.86, 3.04], "Al38–H237": [2.8, 2.57, 2.29, 2.07, 1.84, 1.64, 1.61], "Si132–H236": [2.53, 2.5, 2.47, 2.3, 1.99, 1.49, 1.48], "H236–H237": [0.74, 0.75, 0.75, 0.78, 0.96, 1.76, 1.88]}}}, "hydrogen's_vibrations_in_r²SCAN": {"moving_atoms_with_all_others_held": ["H236", "H237"], "harmonic_modes_per_cm": {"start": [404, 489, 515, 591, 787, 4337], "top": ["581i", 719, 1077, 1161, 1759, 1873], "end": [748, 853, 942, 1468, 1933, 2247], "H₂ in the gas": [4437]}, "zero_point_energy_to_add_eV": {"barrier": {"H": -0.033, "D": -0.023}, "top_over_H₂_in_the_gas": {"H": 0.13, "D": 0.09}, "reverse_barrier": {"H": -0.099, "D": -0.07}, "reaction_energy": {"H": 0.066, "D": 0.047}}}, "rates": {"about": "Estimates as (kT/h) exp(−barrier/kT), with any zero-point term above, and with no entropy or tunnelling. They are for atoms that already lie as at that end, so the supply of a reactant isn't in them. A barrier under 0.15 eV has none, nor has a path with no top between its ends, or an end that is held or that lies over a dip. The isotope ratio is from the harmonic partition functions of the modes above. An error of 0.1 eV is a factor of 18 at 125 °C, and of 6 at 400 °C.", "forward at 125 °C": {"log10_per_second": {"HSE06": 4.3, "HISS": 2.6, "r²SCAN": 5.0, "r²SCAN+rVV10": 4.9, "RPBE": 6.0}, "spread_in_decades": 3.4, "rate_over_that_with_D_for_every_moving_H": 2.1}, "forward at 400 °C": {"log10_per_second": {"HSE06": 8.1, "HISS": 7.0, "r²SCAN": 8.5, "r²SCAN+rVV10": 8.4, "RPBE": 9.1}, "spread_in_decades": 2.1, "rate_over_that_with_D_for_every_moving_H": 2.0}, "reverse at 125 °C": {"log10_per_second": {"HSE06": -9.2, "HISS": -11.7, "r²SCAN": -8.9, "r²SCAN+rVV10": -8.7, "RPBE": -7.1}, "spread_in_decades": 4.6, "rate_over_that_with_D_for_every_moving_H": 2.5}, "reverse at 400 °C": {"log10_per_second": {"HSE06": 0.0, "HISS": -1.4, "r²SCAN": 0.3, "r²SCAN+rVV10": 0.3, "RPBE": 1.3}, "spread_in_decades": 2.7, "rate_over_that_with_D_for_every_moving_H": 1.8}}, "electrons_in_HSE06": {"gap of amorphous Al₂O₃, eV": 5.44, "start": {"iao_charges": {"H236": 0.02, "H237": 0.01, "Si132": 1.25, "Al38": 0.98}, "localised orbitals over the valence edge of amorphous Al₂O₃": [{"eV": 1.51, "spin": "both", "filling": 1.0, "largest_shares": {"Si132": 0.31, "Al38": 0.21, "O110": 0.12, "O208": 0.09}}]}, "top": {"iao_charges": {"H236": 0.07, "H237": -0.18, "Si132": 1.29, "Al38": 1.1}, "localised orbitals over the valence edge of amorphous Al₂O₃": [{"eV": 1.94, "spin": "both", "filling": 1.0, "largest_shares": {"H237": 0.22, "Si132": 0.2, "H236": 0.15, "O110": 0.09}}]}, "end": {"iao_charges": {"H236": -0.18, "H237": -0.25, "Si132": 1.56, "Al38": 1.2}, "localised orbitals over the valence edge of amorphous Al₂O₃": [{"eV": -0.16, "spin": "both", "filling": 1.0, "largest_shares": {"H237": 0.26, "O57": 0.13, "O96": 0.09, "H236": 0.07}}, {"eV": 7.59, "spin": "both", "filling": 0.0, "largest_shares": {"H236": 0.07, "Al38": 0.06, "H237": 0.06, "O70": 0.05}}]}}, "ends_in_HSE06": {"start": [{"atom": "H236", "bonds_angstrom": {"H237": 0.743}}, {"atom": "H237", "bonds_angstrom": {"H236": 0.743}}, {"atom": "Si132", "bonds_angstrom": {"O110": 1.628, "O65": 1.642, "O208": 1.702, "Al38": 2.376}, "bond_angles_degrees": [94.6, 95.4, 101.9, 108.1, 109.2, 144.6]}, {"atom": "Al38", "bonds_angstrom": {"O96": 1.762, "O70": 1.772, "O98": 1.773, "Si132": 2.376}, "bond_angles_degrees": [92.5, 92.8, 100.2, 104.0, 118.5, 150.6]}], "end": [{"atom": "H236", "bonds_angstrom": {"Si132": 1.475}}, {"atom": "H237", "bonds_angstrom": {"Al38": 1.61, "Al13": 1.734}, "bond_angles_degrees": [100.2]}, {"atom": "Si132", "bonds_angstrom": {"H236": 1.475, "O110": 1.586, "O65": 1.612, "O208": 1.659}, "bond_angles_degrees": [105.0, 106.3, 108.0, 111.4, 111.5, 114.1]}, {"atom": "Al38", "bonds_angstrom": {"H237": 1.61, "O98": 1.722, "O70": 1.736, "O96": 1.833}, "bond_angles_degrees": [82.8, 105.1, 107.4, 109.5, 120.5, 124.5]}]}, "near_atoms_in_HSE06_angstrom": {"start": {"H237": [-1.13, 0.56, 0.73], "H236": [-0.41, 0.72, 0.86], "Al38": [0.55, 1.07, -1.43], "Al13": [-0.64, -1.69, -1.25], "O224": [-0.65, -2.05, 0.47], "Si162": [0.62, -1.76, 1.49], "O96": [0.42, -0.57, -2.07], "O57": [1.87, -1.44, 0.51], "O98": [-1.12, 1.67, -1.44], "O80": [0.16, -0.64, 2.55], "O218": [-2.19, -0.82, -1.06], "Si132": [1.19, 2.59, 0.29], "Al4": [-2.59, -1.82, 0.51], "Al23": [-2.72, 0.85, -1.73], "O171": [-2.42, -1.02, 2.07], "Si131": [-1.37, -0.39, 3.1], "Al6": [-1.79, 2.9, -0.22], "O70": [1.7, 1.77, -2.59], "O110": [-0.17, 3.48, 0.22], "O194": [0.27, -3.0, -1.97], "O206": [-2.68, 2.19, 1.22], "O65": [1.8, 2.7, 1.81], "O170": [-1.54, 1.23, 3.36], "O208": [2.4, 3.34, -0.64], "Al20": [1.23, 1.71, -4.3], "Al49": [2.07, 3.6, -2.45], "O81": [-0.48, 1.3, -4.63], "Al36": [-0.57, -0.54, -4.94], "Si136": [2.3, 4.11, 2.47], "Al50": [4.13, 3.48, 0.05], "O219": [3.49, 4.57, 1.43]}, "top, those over 0.1 Å from the start": {"H237": [0.0, 0.0, 0.0], "H236": [0.55, 0.76, 0.21], "Al38": [0.45, 1.0, -1.48], "O224": [-0.71, -2.18, 0.47], "O96": [0.3, -0.56, -2.3], "O80": [0.11, -0.56, 2.42], "O65": [1.72, 2.76, 1.86]}, "end, those over 0.1 Å from the start": {"H237": [0.42, -0.3, -0.61], "H236": [1.03, 1.27, 0.18], "Al38": [0.27, 0.82, -1.75], "Al13": [-0.6, -1.55, -1.25], "O224": [-0.7, -2.13, 0.44], "O96": [-0.11, -0.64, -2.8], "O80": [0.09, -0.5, 2.36], "Si132": [1.15, 2.72, 0.44], "O70": [1.61, 1.65, -2.49], "O194": [0.39, -2.89, -1.89], "O65": [1.67, 2.86, 1.96], "O208": [2.35, 3.25, -0.56], "Al20": [1.29, 1.62, -4.3], "Al36": [-0.57, -0.56, -4.74], "Si136": [2.29, 4.23, 2.59]}}, "run_times": ["r²SCAN relaxation in our DFT code (235 atoms): 40 s on 16 vCPUs (AMD EPYC).", "r²SCAN single point with a search for lower states in our DFT code, 5 runs (234 to 236 atoms): 67 to 165 s each on 16 vCPUs (AMD EPYC, AMD EPYC 9755, Intel Xeon).", "sketches of the reaction's routes from a model of springs: 5 s on 2 vCPUs (Intel Xeon).", "searches for saddles and their ends with a learned potential, and not DFT (236 atoms): 15 s on one shared H100.", "r²SCAN single point in our DFT code, 2 runs (236 atoms): 35 to 77 s each on 16 vCPUs (Intel Xeon).", "r²SCAN relaxation of a reaction's end in our DFT code, 5 runs (234 to 236 atoms): 57 to 148 s each on 16 vCPUs (AMD EPYC, AMD EPYC 9755, Intel Xeon).", "search of the reaction's routes with the learned potential PET-MAD (236 atoms): 875 s on 16 vCPUs (AMD EPYC).", "r²SCAN elastic band in our DFT code (236 atoms): 614 s on 16 vCPUs (Intel Xeon).", "HSE06 relaxation in our DFT code (235 atoms): 16 s on one H200.", "HSE06 single point with a search for lower states in our DFT code (235 atoms): 25 s on one H200.", "HSE06 relaxation of a reaction's end in our DFT code, 3 runs (234 to 236 atoms): 136 to 460 s each on 16 vCPUs (AMD EPYC, Intel Xeon).", "HSE06 elastic band in our DFT code (236 atoms): 2,751 s on 16 vCPUs (AMD EPYC).", "HSE06 single point with a search for lower states in our DFT code, 4 runs (234 to 236 atoms): 1,037 to 3,325 s each on 16 vCPUs (Intel Xeon, Intel Xeon 6975P-C).", "HISS single point with a search for lower states in our DFT code, 4 runs (234 to 236 atoms): 986 to 2,085 s each on 16 vCPUs (AMD EPYC, Intel Xeon).", "HISS single point with a search for lower states in our DFT code (235 atoms): 36 s on one H200.", "RPBE single point with a search for lower states in our DFT code, 5 runs (234 to 236 atoms): 95 to 156 s each on 16 vCPUs (AMD EPYC 9755, Intel Xeon).", "r²SCAN+rVV10 single point with a search for lower states in our DFT code, 5 runs (234 to 236 atoms): 82 to 117 s each on 16 vCPUs (AMD EPYC, Intel Xeon).", "r²SCAN displacements of hydrogen in our DFT code, 3 runs (236 atoms): 209 to 414 s each on 16 vCPUs (AMD EPYC, AMD EPYC 9755, Intel Xeon)."]}